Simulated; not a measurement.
{"formula": "Ti3NiGa2", "space_group": "P4/mmm", "property": "orbital make-up of the electronic states", "method": {"name": "r²SCAN, with Löwdin's projections of the states", "program": "our DFT code", "known_error": "In our tests on 61 crystals, our DFT code and VASP agreed within 0.05 eV on a centre and 1 point on a share nine times in ten, but another choice of orbitals often changes a share by 10 to 60% of itself, and typically moves a centre by 0.1 eV, or by 0.3 for an early metal's d and 0.7 for a metal's p."}, "notes": ["Our DFT code projects the states on free atoms' orbitals, made orthogonal by Löwdin's method, and our own script averages over energy, so counts and shares are approximate.", "A shell's centre is the mean energy of the middle 80% of its filled states, over all its element's atoms, and its marks are the means around their 10% and 90% points. Its count includes its share of the bonds, so a formally empty shell has one too.", "Energies are from the Fermi level, and states are counted down to −12 eV, or −17 for Ti 3d, Ga 4s and Ga 4p. A shell may have gaps between its marks, so its centre is a mean and needn't be a level. Weight in a distant band can pull a mark far out, and the centre too.", "Densities of states are of both spins, and are converged to about 5%, except beside narrow peaks and in dips. Those at the Fermi level are averaged over about 0.1 eV, so beside a steep edge they take in its tail.", "The rest of the states lies in shells that aren't named, such as most elements' outer s, or in no orbital, as between the atoms. Most metals' empty p shells aren't projected on, so their neighbours' counts and shares take in part of that weight."], "caution": "The crystal's structure or ground state is in some doubt; see the notes after the results.", "values": {"filled_shells": {"Ti 3d": {"electrons_per_atom": 3.0, "centre_eV": -1.67, "lower_mark_eV": -4.3, "upper_mark_eV": -0.3}, "Ni 3d": {"electrons_per_atom": 8.8, "centre_eV": -2.44, "lower_mark_eV": -3.5, "upper_mark_eV": -1.3}, "Ga 4s": {"electrons_per_atom": 1.1, "centre_eV": -6.95, "lower_mark_eV": -9.7, "upper_mark_eV": -3.2}, "Ga 4p": {"electrons_per_atom": 2.5, "centre_eV": -3.26, "lower_mark_eV": -7.7, "upper_mark_eV": -1.0}}, "states_at_the_fermi_level_per_eV_per_atom": 0.68, "mean_states_per_eV_per_atom_in_ranges_from_the_fermi_level": {"−1.5 to 0 eV": 0.76, "−0.3 to 0 eV": 0.7, "0 to 0.3 eV": 0.66, "0 to 1.5 eV": 0.74}, "shares_at_the_fermi_level_percent": {"Ti 3d": 75, "Ni 3d": 9, "Ga 4p": 7, "Ga 4s": 1, "the rest": 8}, "states_at_the_fermi_level_per_eV_per_atom_of_its_element": {"Ti 3d": 1.01, "Ni 3d": 0.37, "Ga 4s": 0.016, "Ga 4p": 0.14}}, "structure": {"cell": {"a": 2.775, "c": 11.493}, "sites": [["Ti", "1a", 0, 0, 0], ["Ti", "2g", 0, 0, 0.3492], ["Ni", "1d", 0.5, 0.5, 0.5], ["Ga", "2h", 0.5, 0.5, 0.1734]], "relaxed_in": "r²SCAN", "starting_structure": "a calculated one from the Alexandria database"}, "ground_state": {"method": "r²SCAN", "program": "our DFT code", "energy_above_hull_meV_per_atom": 72, "magnetic_order": "antiferromagnetic", "kind_of_order_is_decided_in_this_method": false}, "notes_on_the_results": {"notes": ["Within 1.5 eV of the Fermi level the density of states, per eV and atom and averaged over about 0.1 eV, is highest (1.02) at −0.70 eV. Within 1.5 eV of the Fermi level it is lowest (0.54) at −1.30 eV.", "The remaining notes are on the crystal's structure and ground state.", "The magnetic order is undecided, since the lowest states are too close to rank with confidence. DFT often gives a metal weak moments that the real one lacks, so this one's may not be real."]}, "run_times": {"this_property": ["Our DFT code, r²SCAN single point with density of states (12 atoms, 507 k-points, 1,728-point k-mesh for the density of states, spin-polarised): 40 s on 16 vCPUs (AMD EPYC)."]}}